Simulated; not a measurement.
{"formula": "PHSF2", "space_group": "P2_1/c", "property": "relaxed structure and formation energy", "method": {"name": "r²SCAN+rVV10", "program": "dft", "known_error": "On molecular and organic crystals with hydrogen in our tests, none with a Hubbard U, it put 14 formation energies 0.1 eV per atom below their measured enthalpies, and made volumes 5% too small, on average. Its competing phases and elements may have used any of our builds. Put on one zero, their energies agreed within 0.13 meV per atom in nine of ten, but about one magnetic run in fifty ended in another state."}, "notes": ["The hull is built from a list of measured and predicted phases of these elements, in the same method. Most of those were relaxed by a learned potential and then loosely by DFT, which in a few left the potential's cell as it was.", "The formation energy leaves out zero-point energy, which matters with so much hydrogen.", "The cohesive energy is relative to free atoms, and not to free molecules.", "A label such as F1 counts that element's sites, in the structure's order.", "Our list of phases has no other structure of this formula, so none was compared.", "In a crystal of molecules, the gap in r²SCAN+rVV10 was typically 35 to 45% narrower than by G₀W₀ in our tests."], "structure": {"cell": {"a": 9.196, "b": 4.204, "c": 8.266, "beta": 98.95}, "sites": [["P", "4e", 0.2238, 0.0258, 0.4184], ["H", "4e", 0.262, 0.6996, 0.0415], ["S", "4e", 0.3732, 0.2514, 0.8321], ["F", "4e", 0.1109, 0.2367, 0.4921], ["F", "4e", 0.1128, 0.6624, 0.792]], "relaxed_in": "r²SCAN+rVV10", "before_relaxation": {"source": "a calculated one from the Materials Project", "space_group": "P2_1/c", "cell": {"a": 9.403, "b": 4.504, "c": 8.675, "beta": 98.13}, "sites": [["P", "4e", 0.2281, 0.0419, 0.4166], ["H", "4e", 0.2638, 0.6694, 0.0357], ["S", "4e", 0.3752, 0.249, 0.8353], ["F", "4e", 0.1133, 0.2403, 0.4854], ["F", "4e", 0.1221, 0.6435, 0.7952]]}}, "values": {"formation_energy_eV_per_atom": -1.464, "energy_above_hull_meV_per_atom": 15, "cohesive_energy_eV_per_atom": 3.61, "band_gap_eV": 4.84, "gap_is_direct": true, "least_direct_gap_eV": 4.84, "density_g_per_cm3": 2.15, "volume_Å3_per_atom": 15.78, "magnetic_order": "none", "dimensions_of_bonding": 0, "is_polar": false, "nearest_neighbours_Å": {"P–H": 1.39, "P–F": 1.56, "P–S": 1.89}, "neighbours": {"P": "1 H at 1.39 Å, 2 F at 1.56 Å (F–P–F 98°) and 1 S at 1.89 Å", "H": "1 P at 1.39 Å", "S": "1 P at 1.89 Å", "F1": "1 P at 1.56 Å", "F2": "1 P at 1.56 Å"}, "lowest_mixture_of_other_formulas": [{"formula": "(PH4)(PF6)", "space_group": "P4/n", "share_of_atoms": 0.48, "formation_energy_eV_per_atom": -1.785, "structure_is_by_analogy": true}, {"formula": "PSF3", "space_group": "P2_1/c", "share_of_atoms": 0.267, "formation_energy_eV_per_atom": -2.13, "structure_is_by_analogy": true}, {"formula": "P4S7", "space_group": "P2_1/c", "share_of_atoms": 0.147, "formation_energy_eV_per_atom": -0.223, "structure_is_from": "the Materials Project"}, {"formula": "PH3S4", "space_group": "P2_1/c", "share_of_atoms": 0.107, "formation_energy_eV_per_atom": -0.203, "structure_is_by_analogy": true}], "energy_above_that_mixture_meV_per_atom": 15}, "notes_on_the_results": {"notes": ["DFT reaches this structure both by itself and after a learned potential has taken the relaxation's first steps. No distortion of lower symmetry was looked for, except any that an order of spins or orbitals brings, so the crystal may be unstable against one.", "The strongest bonds, judged by their lengths, form separate PHSF₂ groups, and the shortest contact between those is H–F at 2.72 Å. Between atoms other than H it is F–F at 2.87 Å.", "The formation energy is relative to black P (measured enthalpies usually start from red P or else from white P, which lies higher), H₂ molecules, orthorhombic S₈ and F₂ molecules.", "No moments survive from a start with parallel spins.", "The band gap is direct, at Γ. The valence bands are as high at the zone-boundary point k = (0.5, 0, 0), to within 0.01 eV. Here k is in the reciprocal axes of the conventional cell."]}, "run_times": {"relaxation_and_ground_state": ["r²SCAN+rVV10 single point, 2 runs (20 atoms, spin-polarised): 6 s (32 k-points) and 10 s (36 k-points) on 16 vCPUs (AMD EPYC).", "r²SCAN+rVV10 relaxation, 4 runs (20 atoms): from 8 s (18 k-points, 8 steps) to 13 s (36 k-points, 10 steps) on 16 vCPUs (AMD EPYC), summing to 39 s.", "r²SCAN+rVV10 single point with band energies, 2 runs (20 atoms, 36 k-points): 6 s (bands at 36 k-points) and 8 s (bands at 84 k-points) on 16 vCPUs (AMD EPYC).", "Together these used 18 vCPU-minutes."]}}